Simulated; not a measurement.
{"formula": "Cu3Mo2O9", "space_group": "P-1", "property": "lattice thermal conductivity", "of": {"temperature_K": 300}, "method": {"name": "the phonons' Boltzmann equation with three-phonon, four-phonon and isotope scattering but none by spins, and wave-like tunnelling between branches, on forces from r²SCAN", "program": "The DFT code, and phono3py 4.13, with our own scripts for the force constants, the four-phonon rates and the isotopes' scattering", "known_error": "In our test of r²SCAN near 300 K on 44 crystals that are bonded in three dimensions, it lay typically 13% above single crystals' measured values and 50% above polycrystals', and one in ten was off by a factor of 2. None of those was a metal or a magnet, or held hydrogen. Our first tests had four-phonon rates from the quartic constants alone. With this record's method, on r²SCAN's or r²SCAN+rVV10's forces from the DFT code, 68 crystals' conductivities near 300 K lay a median of 12% above their measured values, and missed them by a factor of 1.3 on average. Most of those have no molecular ion."}, "notes": ["The crystal is taken as perfectly ordered, and any mixing of its elements on one kind of site, as in a solid solution, would usually lower the conductivity, and greatly if their masses differ widely.", "The conductivity is a mean over directions, for the perfect lattice as it is at 0 K, whether or not that survives to this temperature.", "The force constants were fitted to the forces in 70 randomly displaced supercells, with Born charges found by perturbation theory with PBEsol+U, on the crystal as relaxed in that, with a U of 7 eV on Cu and 4.38 eV on Mo.", "The forces are those of the antiferromagnetic state that was calculated, at 0 K. Heat that the spins carry is left out, and so is their scattering of phonons. That scattering would lower the lattice's part, above all where the spins are disordered. In our test at 300 K, MnF₂, MnO and MnTe, and NiO and Fe₂O₃ with a U, came out at 0.7 to 1.4 times their measured conductivities, but Cr₂O₃ at 3.4 times.", "The strongest bonds set the cubic forces' share, which says little of a loosely held atom.", "The carriers' medians are weighted by the heat that each mode carries, and that of the free path needn't be the product of the other two. These medians follow whichever modes still carry the heat, so more scattering can raise them.", "The carriers' speed along a direction is only its part that way, and the figures that name no direction are of the mean.", "Branches are counted from the lowest at each wavevector.", "The phonons' mesh has 175 wavevectors, and a listed mode's share of the heat is that of all its equivalent wavevectors together. The modes nearest Γ also stand for the longer waves that the mesh misses, so their shares, and those of the lowest frequencies, depend on the mesh. The four-phonon rates are sampled at random, so the lifetime and share of a mode that is scattered mostly that way can be far off.", "Tunnelling between branches is in the conductivity, and is left out of the shares of the heat and of the medians.", "An element's sites are numbered in the order in which the structure lists them.", "The heat capacity and the diffusivity too are the vibrations' alone.", "Wavevectors q are in the reciprocal axes of the conventional cell.", "The remaining notes are on the crystal's structure and ground state.", "r²SCAN can choose the wrong magnetic order, or give one to a crystal that really has none."], "caution": "The crystal's structure or ground state is in some doubt; see the notes after the results.", "structure": {"cell": {"a": 7.274, "b": 7.779, "c": 8.066, "alpha": 66.25, "beta": 89.92, "gamma": 66.55}, "sites": [["Cu", "2i", 0.0692, 0.1536, 0.4751], ["Cu", "2i", 0.1311, 0.7847, 0.9085], ["Cu", "2i", 0.2895, 0.905, 0.2689], ["Mo", "2i", 0.2042, 0.285, 0.8125], ["Mo", "2i", 0.4381, 0.3292, 0.2921], ["O", "2i", 0.0288, 0.0185, 0.3346], ["O", "2i", 0.1224, 0.5398, 0.7856], ["O", "2i", 0.0925, 0.2896, 0.6177], ["O", "2i", 0.1371, 0.127, 0.0226], ["O", "2i", 0.2565, 0.5941, 0.1626], ["O", "2i", 0.3073, 0.1704, 0.3592], ["O", "2i", 0.3885, 0.7598, 0.8407], ["O", "2i", 0.4232, 0.6969, 0.5133], ["O", "2i", 0.4686, 0.1777, 0.8273]], "relaxed_in": "r²SCAN", "starting_structure": "a calculated one from the Materials Project"}, "values": {"conductivity_W_per_m_K": 1.4, "conductivity_by_axis_W_per_m_K": {"a": 1.5, "b": 0.76, "c": 1.5}, "principal_conductivities_W_per_m_K": [0.76, 1.6, 1.8], "isotopically_pure_conductivity_W_per_m_K": 1.4, "conductivity_in_100_nm_grains_W_per_m_K": 1.3, "conductivity_by_axis_within_one_100_nm_grain_W_per_m_K": {"a": 1.4, "b": 0.71, "c": 1.4}, "frequency_below_which_heat_is_carried_in_100_nm_grains_cm-1": {"50%": 61, "90%": 268}, "percent_of_heat_by_the_lowest_three_branches_in_100_nm_grains": 48, "lattice_thermal_diffusivity_mm2_per_s": 0.59, "isochoric_heat_capacity_MJ_per_m3_K": 2.33, "heat_carriers": {"median_free_path_nm": 3.0, "median_speed_km_per_s": 1.9, "median_lifetime_ps": 1.9, "percent_of_heat_capacity_that_carries_half_the_heat": 1.6}, "heat_carriers_along_the_best_direction": {"median_speed_km_per_s": 1.4, "median_lifetime_ps": 1.7, "percent_of_heat_capacity_that_carries_half_the_heat": 1.5}, "heat_carriers_along_the_worst_direction": {"median_speed_km_per_s": 1.0, "median_lifetime_ps": 2.5, "percent_of_heat_capacity_that_carries_half_the_heat": 0.65}, "frequency_below_which_heat_is_carried_cm-1": {"50%": 49, "90%": 254}, "percent_of_heat_by_frequency_cm-1": {"0 to 50": 50, "50 to 100": 15, "100 to 150": 10, "150 to 200": 9, "200 to 250": 5, "250 to 300": 4, "300 to 350": 2, "over 350": 4}, "percent_of_heat_by_branch": {"1": 19, "2": 21, "3": 13, "4": 2, "5": 2, "6": 2, "7 to 84": 41}, "modes_that_carry_the_most_heat": [{"branch": 1, "at": "q = (1/7, 0, 0)", "equivalent_wavevectors": 2, "frequency_cm-1": 13, "speed_km_per_s": 2.2, "lifetime_ps": 33, "percent_of_heat": 3.3}, {"branch": 3, "at": "q = (1/7, 1/5, 1/5)", "equivalent_wavevectors": 2, "frequency_cm-1": 36, "speed_km_per_s": 4.1, "lifetime_ps": 6.3, "percent_of_heat": 2.9}, {"branch": 3, "at": "q = (0, 1/5, 1/5)", "equivalent_wavevectors": 2, "frequency_cm-1": 35, "speed_km_per_s": 4.2, "lifetime_ps": 5.7, "percent_of_heat": 2.9}, {"branch": 2, "at": "q = (1/7, 0, 0)", "equivalent_wavevectors": 2, "frequency_cm-1": 24, "speed_km_per_s": 3.1, "lifetime_ps": 12, "percent_of_heat": 2.6}, {"branch": 3, "at": "q = (1/7, 0, 0)", "equivalent_wavevectors": 2, "frequency_cm-1": 38, "speed_km_per_s": 4.7, "lifetime_ps": 4.7, "percent_of_heat": 2.2}, {"branch": 2, "at": "q = (0, 0, 1/5)", "equivalent_wavevectors": 2, "frequency_cm-1": 27, "speed_km_per_s": 3.2, "lifetime_ps": 7.4, "percent_of_heat": 2.2}, {"branch": 1, "at": "q = (1/7, 1/5, 0)", "equivalent_wavevectors": 2, "frequency_cm-1": 21, "speed_km_per_s": 3.6, "lifetime_ps": 5.4, "percent_of_heat": 2.0}, {"branch": 2, "at": "q = (1/7, 1/5, 0)", "equivalent_wavevectors": 2, "frequency_cm-1": 22, "speed_km_per_s": 2.6, "lifetime_ps": 9.7, "percent_of_heat": 1.8}], "heat_capacity_weighted_anharmonic_linewidth_percent_of_frequency": 4.0, "cubic_forces_at_classical_thermal_displacements_percent_of_harmonic": 16, "four_phonon_percent_of_heat_carrying_phonons_scattering": 15, "tunnelling_percent_of_conductivity": 38}, "ground_state": {"method": "r²SCAN", "program": "dft", "energy_above_hull_meV_per_atom": 2, "magnetic_order": "antiferromagnetic"}, "notes_on_the_results": {"notes": ["The isotopes' scattering is by Tamura's formula, with each atom's density of modes from our own sum over 11,904 wavevectors, in place of phono3py's widths.", "The four-phonon rates are our own sum of the golden rule. Beside the quartic constants, their amplitude has the cubic ones in second order, which cancel much of the quartic term where stiff bonds swing.", "Resonances, which the three-phonon rates already count, are subtracted from the four-phonon ones, and a rate that then falls below zero is set to zero.", "The direction of the lowest principal value lies 5° from b.", "The conductivity would be 12% higher without four-phonon scattering, and unchanged in the relaxation-time approximation.", "Our own correction for the longest sound waves, which phono3py's mesh samples poorly, gives 9% of the conductivity.", "The grains' walls are taken to scatter every phonon. The conductivity in grains includes 0.53 W/(m K) of tunnelling, which was calculated again with the walls' scattering added to the modes' widths. The values by axis within one grain include tunnelling.", "Tunnelling isn't calculated again for the mean values without four-phonon scattering and with one isotope of each element, but is held at 0.53 W/(m K).", "By the fitted force constants, the lowest optical mode at Γ is 46 cm⁻¹, with 51% of its kinetic energy on O (15% on O9 and 13% on O3) and 42% on Cu (24% on Cu1 and 15% on Cu3); and the lowest mode of the waves that double the cell, at q = (1/2, 1/2, 0), is 34 cm⁻¹, with 44% of its kinetic energy on O (10% on O8), 42% on Cu (22% on Cu2 and 11% on Cu1) and 14% on Mo. Under 40 cm⁻¹ the fit can be off by tens of cm⁻¹, and can hide a weak instability. A mode can be low because its atoms are heavy, so these shares needn't show which atom is held most loosely.", "A separate calculation of its harmonic spectrum, by frozen waves, found no imaginary mode at its own wavevectors.", "The remaining notes are on the crystal's structure and ground state.", "Without a U, the gap in r²SCAN of a compound with moments on an open d shell can be several times too narrow."]}, "run_times": {"this_property": ["Drawing of randomly displaced supercells: 9 s on 4 vCPUs (Intel Xeon).", "r²SCAN single point, 74 runs (spin-polarised): from 83 s (168 atoms, 4 k-points) to 11 min (280 atoms, 2×2×2 k-mesh) on 16 vCPUs (AMD EPYC), summing to 3.8 h.", "PBEsol+U single point, 3 runs (56 atoms, spin-polarised): from 19 s (18 k-points) to 73 s (60 k-points) on 16 vCPUs (AMD EPYC), summing to 2.0 min.", "PBEsol+U search for the lowest filling of the orbitals (56 atoms, 4 k-points, spin-polarised, light settings): 2.7 min on 4 vCPUs (AMD EPYC).", "PBEsol+U relaxation (56 atoms, 18 k-points, spin-polarised, 7 steps): 63 s on 16 vCPUs (AMD EPYC).", "PBEsol+U single point with band energies, 3 runs (56 atoms, 60 k-points, spin-polarised): from 2.2 min (bands at 30 k-points) to 3.6 min (bands at 95 k-points) on 16 vCPUs (AMD EPYC), summing to 8.6 min.", "PBEsol+U DFPT permittivity and Born charges with their ground state (56 atoms, 24 k-points, 64-point k-mesh for the field's response in a reduced basis, spin-polarised): 41 min on 32 vCPUs (Intel Xeon).", "phono3py and our own script, phonon Boltzmann transport with three-phonon scattering and randomly sampled four-phonon processes, after a fit of force constants to given forces (28 atoms, 175 three-phonon q-points): 18 min on 60 vCPUs (AMD EPYC).", "Together these used 105 vCPU-hours."]}}